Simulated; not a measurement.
{"formula": "MgO", "space_group": "Fm-3m", "property": "point defect", "of": {"defect": "Hf on Mg's site"}, "method": {"name": "HSE06 supercell at one k-point, with the atoms relaxed from where r²SCAN left them after a search in PBEsol, and corrected for its size, with r²SCAN's changes of energy in a larger supercell of 160 atoms", "program": "VASP 6.6.1, with our DFT code for the band gap and the permittivities, and pydefect 0.10.1 for the correction", "known_error": "Twelve levels of V to Ni in five semiconductors, none an oxide or halide, lay 0.2 eV too near the valence band on average and up to 0.75; those tests had no larger supercell, no relaxation in the hybrid and no 4d or 5d guest. This method failed a later check on impurities of many sorts, though it would have passed without the cases in Ge. It missed 11 of 52 measured levels, and we allowed at most a fifth. With each missed one put at a band edge, it was off by 17% of the gap on average, and a guess of mid-gap by 24%. That leaves out 54 more, which it hadn't settled or hadn't been run for. Of the 33 in hosts other than Ge it missed 2, and was off by 9%, against that guess's 24%."}, "notes": ["Where Hf has a partly filled d or f shell, its levels are less sure, since its starting structures and spins come from semilocal functionals, and a hybrid too can misplace such a shell.", "Each charge's spin was chosen at a k-point that splits degenerate levels, and in PBEsol unless another came close there, so a higher one may be the true one. Only the nearest neighbours are listed, so longer bonds may be left out.", "Spin–orbit coupling is left out, though it is strong in the 5d shell of Hf, so any level or spin that involves that shell is less sure.", "The remaining notes are on the crystal's structure and ground state.", "The gap in r²SCAN is typically 20 to 30% too narrow, by our tests."], "caution": "Some of these results are doubtful; see the notes after them.", "values": {"host_band_gap_eV": 6.54, "stable_charges": [2, 1, 0], "transition_levels": [{"charges": "+2/+1", "above_valence_band_eV": 5.57, "below_conduction_band_eV": 0.98}, {"charges": "+1/0", "above_valence_band_eV": 6.4, "below_conduction_band_eV": 0.14}], "capture_of_a_carrier": {"charge_before": 1, "captures": "hole", "zero_phonon_line_eV": 5.57, "relaxation_energy_eV": 1.2, "mean_phonon_energy_meV": 81, "huang_rhys_factor": 14.9, "classical_barrier_to_nonradiative_capture_eV": 3.96, "emission_peak_if_radiative_eV": 4.36, "emission_width_at_300_K_eV": 0.77}}, "structure": {"cell": {"a": 4.204}, "sites": [["Mg", "4a", 0, 0, 0], ["O", "4b", 0.5, 0.5, 0.5]], "relaxed_in": "r²SCAN", "starting_structure": "a measured one from the Crystallography Open Database"}, "ground_state": {"method": "r²SCAN", "program": "our DFT code", "energy_above_hull_meV_per_atom": 0, "magnetic_order": "none"}, "notes_on_the_results": {"notes": ["Charges from +2 to −2 were calculated, in a supercell of 78 atoms whose images lie 9.9 Å apart. There, at one mean-value k-point, away from Γ, VASP relaxed 18 defect structures with PBEsol, and then, with r²SCAN, the best at each charge that the defect held. A relaxation stops, often at its first step in the second functional, once it is predicted to gain under 4 meV more in the first or 8 meV in the second, and that gain is counted. One that runs out of steps may have up to 50 meV left. The size correction (after Kumagai and Oba) uses a static permittivity of 9.8.", "VASP then relaxed the perfect cell and five of the defect's structures in HSE06, on the same lattice. The perfect cell's atoms hardly moved. The valence-band top is the perfect cell's highest level, moved by r²SCAN's step from its k-point to the true top, and the gap of 6.5 eV is HSE06's by our DFT code.", "With r²SCAN, VASP also relaxed the states that are stable or nearly so in a larger supercell, of 160 atoms whose images lie 12.6 Å apart, and corrected them likewise. That changed their energies by −0.08 eV at +2, −0.04 eV at +1 and −0.01 eV at 0. HSE06 wasn't run in that cell, and its energies at those charges are given the same changes.", "As the Fermi level rises through the gap, the defect's charge goes from +2 to +1, then 0. (+2/+1) lies 5.57 eV above the valence-band top and 0.98 eV below the conduction-band bottom. (+1/0) lies 6.40 eV above the valence-band top and 0.14 eV below the conduction-band bottom. No negative state was found to be stable in the gap.", "Counting from the valence-band top, the study from r²SCAN's energies, in the same gap, has (+2/+1) at 5.66 eV; (+1/0) at 6.39 eV.", "At a charge of +2, it has 6 O at 2.06 Å, where Mg had 6 O at 2.10 Å. At a charge of +1, with one unpaired electron and 86% of the atoms' spin on one Hf, it has 6 O at 2.08 to 2.17 Å, where Mg had 6 O at 2.10 Å. At a charge of 0, with two unpaired electrons and 85% of the atoms' spin on one Hf, it has 6 O at 2.18 to 2.23 Å, where Mg had 6 O at 2.10 Å.", "The defect's own relaxation in HSE06 gained 0.00 eV at +2, 0.00 eV at +1, 0.00 eV at 0 and 0.02 eV at −2.", "At a charge of +1 the defect can capture a hole from the valence-band top, which frees 5.57 eV. The atoms then move, by 1.1 amu^½ Å in mass-weighted distance, and give 1.20 eV to phonons, so the emission peaks at 4.36 eV. Of that relaxation, 0.50 eV is the correction for the cell's size, mostly for the ions' polarisation beyond it. The motion and its forces are only those within the cell. By the forces that set off that motion, the phonons' mean energy is 81 meV, and so the Huang–Rhys factor is 15. That makes the band 0.73 eV wide at half its height in the cold, and 0.77 eV at 300 K. The two states' parabolas cross 4.0 eV up, which is the classical barrier to capture without light. Any error in HSE06's gap passes into these energies. Stiff modes rule the phonons' mean energy, so the Huang–Rhys factor is a lower bound. This isn't the light of a transition within Hf's own d or f shells, which wasn't calculated. In our one test, HSE06 put the emission of C in GaN 0.6 eV too low.", "HSE06 often makes so wide a gap too narrow, by a few tenths of an eV or, in the widest, by over 2 eV, so levels may lie further from one edge or both than is given, and one just inside the true gap may be missed.", "The functionals r²SCAN, HSE06 and DD-RSH-CAM agree that this defect can turn positive (a donor level), and that it is stable at a charge of +2, +1 and 0. A level counts here however deep it is, and needn't dope the crystal. Of the levels that can be compared, (+1/0) differs most: r²SCAN, HSE06 and DD-RSH-CAM put it 98%, 98% and 91% of the way up their gaps, and differ by 7% of the gap. These results aren't independent: each hybrid starts from r²SCAN's structures and spins and tries no other charge, and r²SCAN takes HSE06's band edges.", "Across a series of dopants on Mg's site in this crystal, r²SCAN and HSE06 mostly agree on the trend of the levels that both give as values. Among 6 dopants, 26 pairs of those levels have the same charges and lie at least 5% of the gap apart in some functional, and both put 25 of these pairs in the same order. That leaves out any level that one of them doesn't settle, on which they may agree less. On whether a dopant can turn positive, negative, both or neither anywhere in the gap, they agree for 7 of the 9 whose stable charges both give. DD-RSH-CAM has too few of those levels to be compared.", "The remaining notes are on the crystal's structure and ground state.", "Learned potentials relaxed some other structures of this formula and put them higher, and DFT didn't calculate them, so one may still be lower."]}, "run_times": {"this_property": ["Our DFT code, r²SCAN single point (2 atoms, 8×8×8 k-mesh): 4 s on 4 vCPUs (Intel Xeon).", "Our DFT code, HSE06 single point (2 atoms, 7×7×7 k-mesh): 2 s on 16 vCPUs (Intel Xeon).", "Our DFT code, r²SCAN single point with band energies (2 atoms, 10×10×10 k-mesh, bands at 4 k-points): 6 s on 4 vCPUs (Intel Xeon).", "Our DFT code, r²SCAN DFPT Γ-point phonons, permittivity and Born charges with their ground state (2 atoms, 8×8×8 k-mesh, further k-points of its own for the field's response): 7 s on 4 vCPUs (Intel Xeon).", "pydefect, finite-size charge corrections, 25 runs: 2 to 4 s each on 4 vCPUs (AMD EPYC), summing to 64 s.", "Its runs, timed or not, include those on the perfect crystal, and the semilocal search for the defect's structures."]}}